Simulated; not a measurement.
{"formula": "HfWMn", "space_group": "Imma", "property": "plasma frequency and Fermi velocity", "method": {"name": "r²SCAN", "program": "The DFT code and BoltzTraP2 26.3.1", "known_error": "In our tests on 28 metals, its plasma frequencies missed the measured ones by 13% in the median and were mostly too high, most of all in the magnets Fe and FeSn, at 1.7 and 2.6 times the measured."}, "notes": ["BoltzTraP2 interpolated the bands from 195 irreducible k-points. The sums over the Fermi surface are at 300 K, without spin–orbit coupling. The plasma frequency is Drude's, unscreened. All electrons are taken to have one mean free path λ, which isn't calculated. Correlations that make electrons heavier are left out.", "These are the figures of the magnetic order that is given, and can change much with that order.", "The remaining notes are on the crystal's structure and ground state.", "r²SCAN can give a metal moments that are too large, or that the real one lacks, and can choose the wrong order."], "values": {"plasma_frequency_eV": 3.0, "rms_fermi_velocity_1e5_m_per_s": 3.61, "resistivity_times_mean_free_path_1e-16_ohm_m2": 20.3, "lowest_plasma_frequency_eV": 1.7, "highest_plasma_frequency_eV": 3.49, "resistivity_times_mean_free_path_along_best_axis_1e-16_ohm_m2": 15.0, "resistivity_times_mean_free_path_along_worst_axis_1e-16_ohm_m2": 61.8}, "structure": {"cell": {"a": 5.226, "b": 5.178, "c": 7.305}, "sites": [["Hf", "4e", 0, 0.25, 0.624], ["W", "4a", 0, 0, 0], ["Mn", "4c", 0.25, 0.25, 0.25]], "relaxed_in": "r²SCAN", "starting_structure": "a calculated one from the Alexandria database"}, "ground_state": {"method": "r²SCAN", "program": "dft", "energy_above_hull_meV_per_atom": 64, "magnetic_order": "antiferromagnetic"}, "notes_on_the_results": {"notes": ["The plasma frequency is 3.49 eV along b, 3.46 along a and 1.70 along c, with a root mean square of 3.00. On their own k-mesh, these sums have 0.44 states per eV and atom at the Fermi level.", "The resistivity times λ is 15.0 × 10⁻¹⁶ Ω m² along a, 15.4 along b and 61.8 along c, with a harmonic mean of 20.3."]}, "run_times": {"this_property": ["r²SCAN single point with band energies, 3 runs (12 atoms, 480 k-points, spin-polarised): from 38 s (bands at 195 k-points) to 84 s (bands at 320 k-points) on 16 vCPUs (AMD EPYC), summing to 2.7 min.", "BoltzTraP2, band interpolation and Boltzmann transport, 2 runs (12 atoms, 16 bands): 4 s (80 irreducible k-points) and 4 s (195 irreducible k-points) on 4 vCPUs (AMD EPYC).", "Together these used 43 vCPU-minutes."]}}